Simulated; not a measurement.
{"formula": "Pd2SnGe", "space_group": "Pmc2_1", "property": "band gap", "method": {"name": "HSE06, without phonons or spin–orbit coupling", "program": "dft", "known_error": "In our tests HSE06 closed several narrow gaps, of up to 0.3 eV, and an optical one of 0.75 eV. A zero can also be false where the real crystal has a lower symmetry."}, "values": {"band_gap_eV": 0.0, "band_gap_with_spin_orbit_eV": null}, "structure": {"cell": {"a": 3.714, "b": 6.479, "c": 5.954}, "sites": [["Pd", "2a", 0, 0.0508, 0], ["Pd", "2b", 0.5, 0.4236, 0.0015], ["Sn", "2a", 0, 0.3342, 0.3226], ["Ge", "2b", 0.5, 0.1592, 0.7004]], "relaxed_in": "r²SCAN", "starting_structure": "a calculated one from the Open Quantum Materials Database"}, "ground_state": {"method": "r²SCAN", "program": "dft", "energy_above_hull_meV_per_atom": 31, "band_gap_eV": 0.0, "band_gap_with_spin_orbit_eV": 0.0, "magnetic_order": "none"}, "notes_on_the_results": {"notes": ["HSE06 with spin–orbit coupling wasn't run, since so plain a metal would have no gap with it either.", "The remaining notes are on the crystal's structure and ground state.", "Another structure of this formula, one from Alexandria in space group P2_1/c, lies 25 meV per atom below the crystal."]}, "run_times": {"this_property": ["HSE06 single point with band energies (8 atoms, 108 k-points, bands at 7 k-points): 47 s on 16 vCPUs (Intel Xeon)."]}}